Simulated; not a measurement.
{"material": "amorphous Ga₀.₇Ti₀.₃O₁.₆₅ on GaN", "family": "amorphous insulators on GaN and silicon carbide", "design": {"channel": "GaN", "host": "Ga", "guest": "Ti", "share": 0.3, "nitrogen": 0}, "what": "one periodic stack of amorphous Ga₀.₇Ti₀.₃O₁.₆₅ and GaN(0001), with two interfaces", "formula": "Ga152Ti14H18N120O85", "method": "Quenched from the melt with the learned potential PET-MAD, and partly relaxed in r²SCAN with the channel's inner planes held. The barriers use this stack's line-up, HSE06 edges for the channel, and dielectric-dependent PBE0 edges for the vibrating glass. The channel is two mirrored halves, whose backs are capped with hydrogen and face each other across a gap.", "check_against_measurements": {"summary": "Barriers for holes were compared with 18 photoemission values from three groups, mostly of simple oxides on GaN. A change of insulator within one group's values was 0.63 eV off, against 1.03 eV for predicting no change, but among the metal oxides alone it was hardly better than predicting no change. Barriers for electrons failed the same check (1.6 eV off, no better than no change), and oxynitrides, the interface's own dipole and the other properties are unchecked.", "properties": {"barrier for holes": {"bar": "missed, with an error in a change of 0.63 eV, where 0.5 was allowed and predicting no change gives 1.03", "least_change_taken_as_resolved": "0.65 eV"}}, "failed": {"barrier for electrons": "an error in a change of 1.63 eV, against a bar of 0.50 and 1.60 for predicting no change"}}, "known_limit": "Against 12 measured cases on GaN and SiC, ten of this method's conduction edges were within about 0.8 eV, as often high as low. MgO's was about 3 eV too low, and that of an oxide of Al and Ti 1.5 eV too high. So a change in the barrier for electrons between insulators was no better than predicting none.", "caveats": ["By our own rule, a cell is partly crystallised if its cations' strongest Bragg peak is over half a perfect crystal's. Glassy ones have 0.15 to 0.4 of it, and some lie between.", "The hybrid's gaps of these glasses can miss those of real films by about 2 eV either way. Silica's is 9.9 eV against a measured 8.9 (Afanas'ev and Stesmans, 2000), and MgO's barriers on GaN are 2.3 eV for holes and 0.1 for electrons, against a measured 1.2 and 2.8 (Supardan and colleagues, 2019)."], "against_photoemission": "This very pair wasn't compared. In the check's Ga₂O₃ on GaN, the insulator's conduction edge over the channel's valence edge is 0.38 eV below one group's measured value, and the barrier for holes is within 0.1 eV of one group's measured value. This design may miss by another amount.", "quench_ps": 14.1, "partly_crystallised": false, "strongest_bragg_peak_of_the_cations": 0.447, "barriers_ev": {"electrons": 0.674, "holes": 1.398}, "r2scan_gap_at_one_k_point_ev": 2.098, "largest_force_left_ev_angstrom": 0.077, "structure_from_learned_potential": {"lattice_angstrom": [[9.567, 5.524, 0.0], [-9.567, 5.524, 0.0], [0.0, 0.0, 45.88]], "sites_fractional": [["Ga", 0.9981, 0.5014, 0.6098], ["Ga", 0.164, 0.8349, 0.6114], ["Ga", 0.0019, 0.0048, 0.6088], ["Ga", 0.1628, 0.3373, 0.6127], ["Ga", 0.3325, 0.6694, 0.6089], ["Ga", 0.3355, 0.1662, 0.6137], ["Ga", 0.4911, 0.4937, 0.6141], ["Ga", 0.6665, 0.8288, 0.6098], ["Ga", 0.4985, 0.9997, 0.6106], ["Ga", 0.6677, 0.3332, 0.6108], ["Ga", 0.8307, 0.667, 0.6115], ["Ga", 0.8309, 0.1637, 0.6113], ["N", 0.1651, 0.669, 0.5965], ["N", 0.3329, 0.0019, 0.5975], ["N", 0.1751, 0.1751, 0.5981], ["N", 0.333, 0.5011, 0.5978], ["N", 0.502, 0.8351, 0.5968], ["N", 0.4994, 0.3331, 0.5989], ["N", 0.6598, 0.6577, 0.5981], ["N", 0.8291, 0.9978, 0.5964], ["N", 0.6651, 0.1657, 0.5974], ["N", 0.8313, 0.5013, 0.5973], ["N", 0.9965, 0.834, 0.5973], ["N", 0.9959, 0.3318, 0.5974], ["Ga", 0.1665, 0.6674, 0.5544], ["Ga", 0.3332, 0.0007, 0.5551], ["Ga", 0.1693, 0.1689, 0.5553], ["Ga", 0.3338, 0.4996, 0.5551], ["Ga", 0.5006, 0.8339, 0.5545], ["Ga", 0.4994, 0.3333, 0.5557], ["Ga", 0.6653, 0.6645, 0.5552], ["Ga", 0.8324, 0.9998, 0.5543], ["Ga", 0.6666, 0.1665, 0.5549], ["Ga", 0.8329, 0.5002, 0.5548], ["Ga", 0.9995, 0.8331, 0.5548], ["Ga", 0.9998, 0.3329, 0.5549], ["N", 0.0, 0.5, 0.541], ["N", 0.1667, 0.8333, 0.541], ["N", 0.0, 0.0, 0.541], ["N", 0.1667, 0.3333, 0.541], ["N", 0.3333, 0.6667, 0.541], ["N", 0.3333, 0.1667, 0.541], ["N", 0.5, 0.5, 0.541], ["N", 0.6667, 0.8333, 0.541], ["N", 0.5, 0.0, 0.541], ["N", 0.6667, 0.3333, 0.541], ["N", 0.8333, 0.6667, 0.541], ["N", 0.8333, 0.1667, 0.541], ["Ga", 0.0, 0.5, 0.4983], ["Ga", 0.1667, 0.8333, 0.4983], ["Ga", 0.0, 0.0, 0.4983], ["Ga", 0.1667, 0.3333, 0.4983], ["Ga", 0.3333, 0.6667, 0.4983], ["Ga", 0.3333, 0.1667, 0.4983], ["Ga", 0.5, 0.5, 0.4983], ["Ga", 0.6667, 0.8333, 0.4983], ["Ga", 0.5, 0.0, 0.4983], ["Ga", 0.6667, 0.3333, 0.4983], ["Ga", 0.8333, 0.6667, 0.4983], ["Ga", 0.8333, 0.1667, 0.4983], ["N", 0.1667, 0.6667, 0.4844], ["N", 0.3333, 1.0, 0.4844], ["N", 0.1667, 0.1667, 0.4844], ["N", 0.3333, 0.5, 0.4844], ["N", 0.5, 0.8333, 0.4844], ["N", 0.5, 0.3333, 0.4844], ["N", 0.6667, 0.6667, 0.4844], ["N", 0.8333, 1.0, 0.4844], ["N", 0.6667, 0.1667, 0.4844], ["N", 0.8333, 0.5, 0.4844], ["N", 0.0, 0.8333, 0.4844], ["N", 1.0, 0.3333, 0.4844], ["Ga", 0.1667, 0.6667, 0.4417], ["Ga", 0.3333, 1.0, 0.4417], ["Ga", 0.1667, 0.1667, 0.4417], ["Ga", 0.3333, 0.5, 0.4417], ["Ga", 0.5, 0.8333, 0.4417], ["Ga", 0.5, 0.3333, 0.4417], ["Ga", 0.6667, 0.6667, 0.4417], ["Ga", 0.8333, 1.0, 0.4417], ["Ga", 0.6667, 0.1667, 0.4417], ["Ga", 0.8333, 0.5, 0.4417], ["Ga", 0.0, 0.8333, 0.4417], ["Ga", 1.0, 0.3333, 0.4417], ["N", 0.0, 0.5, 0.4278], ["N", 0.1667, 0.8333, 0.4278], ["N", 0.0, 0.0, 0.4278], ["N", 0.1667, 0.3333, 0.4278], ["N", 0.3333, 0.6667, 0.4278], ["N", 0.3333, 0.1667, 0.4278], ["N", 0.5, 0.5, 0.4278], ["N", 0.6667, 0.8333, 0.4278], ["N", 0.5, 0.0, 0.4278], ["N", 0.6667, 0.3333, 0.4278], ["N", 0.8333, 0.6667, 0.4278], ["N", 0.8333, 0.1667, 0.4278], ["Ga", 0.0, 0.5, 0.3851], ["Ga", 0.1667, 0.8333, 0.3851], ["Ga", 0.0, 0.0, 0.3851], ["Ga", 0.1667, 0.3333, 0.3851], ["Ga", 0.3333, 0.6667, 0.3851], ["Ga", 0.3333, 0.1667, 0.3851], ["Ga", 0.5, 0.5, 0.3851], ["Ga", 0.6667, 0.8333, 0.3851], ["Ga", 0.5, 0.0, 0.3851], ["Ga", 0.6667, 0.3333, 0.3851], ["Ga", 0.8333, 0.6667, 0.3851], ["Ga", 0.8333, 0.1667, 0.3851], ["N", 0.1667, 0.6667, 0.3712], ["N", 0.3333, 1.0, 0.3712], ["N", 0.1667, 0.1667, 0.3712], ["N", 0.3333, 0.5, 0.3712], ["N", 0.5, 0.8333, 0.3712], ["N", 0.5, 0.3333, 0.3712], ["N", 0.6667, 0.6667, 0.3712], ["N", 0.8333, 1.0, 0.3712], ["N", 0.6667, 0.1667, 0.3712], ["N", 0.8333, 0.5, 0.3712], ["N", 0.0, 0.8333, 0.3712], ["N", 1.0, 0.3333, 0.3712], ["H", 0.3333, 1.0, 0.3489], ["H", 0.1667, 0.1667, 0.3489], ["H", 0.3333, 0.5, 0.3489], ["H", 0.5, 0.8333, 0.3489], ["H", 0.6667, 0.6667, 0.3489], ["H", 0.6667, 0.1667, 0.3489], ["H", 0.8333, 0.5, 0.3489], ["H", 0.0, 0.8333, 0.3489], ["H", 1.0, 0.3333, 0.3489], ["Ga", 0.999, 0.4958, 0.9967], ["Ga", 0.1689, 0.8347, 0.9994], ["Ga", 0.0056, 0.9998, 0.0006], ["Ga", 0.1701, 0.3377, 0.0008], ["Ga", 0.3376, 0.6737, 0.9983], ["Ga", 0.3372, 0.1684, 0.0021], ["Ga", 0.4989, 0.5007, 0.0017], ["Ga", 0.6688, 0.8361, 0.0021], ["Ga", 0.506, 0.0089, 0.0014], ["Ga", 0.6682, 0.3398, 0.9979], ["Ga", 0.8313, 0.6676, 0.9998], ["Ga", 0.8389, 0.1657, 0.9987], ["N", 0.1664, 0.6653, 0.012], ["N", 0.3342, 0.0004, 0.0151], ["N", 0.1691, 0.1693, 0.0142], ["N", 0.3338, 0.5067, 0.0141], ["N", 0.5022, 0.8387, 0.0143], ["N", 0.5026, 0.3355, 0.0153], ["N", 0.6653, 0.6682, 0.0151], ["N", 0.8385, 0.001, 0.0144], ["N", 0.6761, 0.1752, 0.0129], ["N", 0.8362, 0.502, 0.0127], ["N", 0.0012, 0.831, 0.0138], ["N", 0.0014, 0.3327, 0.0138], ["Ga", 0.1663, 0.6658, 0.0553], ["Ga", 0.3331, 0.9996, 0.0569], ["Ga", 0.1669, 0.1671, 0.0567], ["Ga", 0.3334, 0.5014, 0.0565], ["Ga", 0.4996, 0.8335, 0.0566], ["Ga", 0.501, 0.3336, 0.057], ["Ga", 0.6668, 0.6668, 0.057], ["Ga", 0.8344, 0.0008, 0.0566], ["Ga", 0.6688, 0.1688, 0.0559], ["Ga", 0.834, 0.4999, 0.0555], ["Ga", 0.0001, 0.8325, 0.0563], ["Ga", 0.9999, 0.3335, 0.056], ["N", 0.0, 0.5, 0.0706], ["N", 0.1667, 0.8333, 0.0706], ["N", 0.0, 0.0, 0.0706], ["N", 0.1667, 0.3333, 0.0706], ["N", 0.3333, 0.6667, 0.0706], ["N", 0.3333, 0.1667, 0.0706], ["N", 0.5, 0.5, 0.0706], ["N", 0.6667, 0.8333, 0.0706], ["N", 0.5, 0.0, 0.0706], ["N", 0.6667, 0.3333, 0.0706], ["N", 0.8333, 0.6667, 0.0706], ["N", 0.8333, 0.1667, 0.0706], ["Ga", 0.0, 0.5, 0.1132], ["Ga", 0.1667, 0.8333, 0.1132], ["Ga", 0.0, 0.0, 0.1132], ["Ga", 0.1667, 0.3333, 0.1132], ["Ga", 0.3333, 0.6667, 0.1132], ["Ga", 0.3333, 0.1667, 0.1132], ["Ga", 0.5, 0.5, 0.1132], ["Ga", 0.6667, 0.8333, 0.1132], ["Ga", 0.5, 0.0, 0.1132], ["Ga", 0.6667, 0.3333, 0.1132], ["Ga", 0.8333, 0.6667, 0.1132], ["Ga", 0.8333, 0.1667, 0.1132], ["N", 0.1667, 0.6667, 0.1272], ["N", 0.3333, 1.0, 0.1272], ["N", 0.1667, 0.1667, 0.1272], ["N", 0.3333, 0.5, 0.1272], ["N", 0.5, 0.8333, 0.1272], ["N", 0.5, 0.3333, 0.1272], ["N", 0.6667, 0.6667, 0.1272], ["N", 0.8333, 1.0, 0.1272], ["N", 0.6667, 0.1667, 0.1272], ["N", 0.8333, 0.5, 0.1272], ["N", 0.0, 0.8333, 0.1272], ["N", 1.0, 0.3333, 0.1272], ["Ga", 0.1667, 0.6667, 0.1698], ["Ga", 0.3333, 1.0, 0.1698], ["Ga", 0.1667, 0.1667, 0.1698], ["Ga", 0.3333, 0.5, 0.1698], ["Ga", 0.5, 0.8333, 0.1698], ["Ga", 0.5, 0.3333, 0.1698], ["Ga", 0.6667, 0.6667, 0.1698], ["Ga", 0.8333, 1.0, 0.1698], ["Ga", 0.6667, 0.1667, 0.1698], ["Ga", 0.8333, 0.5, 0.1698], ["Ga", 0.0, 0.8333, 0.1698], ["Ga", 1.0, 0.3333, 0.1698], ["N", 0.0, 0.5, 0.1838], ["N", 0.1667, 0.8333, 0.1838], ["N", 0.0, 0.0, 0.1838], ["N", 0.1667, 0.3333, 0.1838], ["N", 0.3333, 0.6667, 0.1838], ["N", 0.3333, 0.1667, 0.1838], ["N", 0.5, 0.5, 0.1838], ["N", 0.6667, 0.8333, 0.1838], ["N", 0.5, 0.0, 0.1838], ["N", 0.6667, 0.3333, 0.1838], ["N", 0.8333, 0.6667, 0.1838], ["N", 0.8333, 0.1667, 0.1838], ["Ga", 0.0, 0.5, 0.2264], ["Ga", 0.1667, 0.8333, 0.2264], ["Ga", 0.0, 0.0, 0.2264], ["Ga", 0.1667, 0.3333, 0.2264], ["Ga", 0.3333, 0.6667, 0.2264], ["Ga", 0.3333, 0.1667, 0.2264], ["Ga", 0.5, 0.5, 0.2264], ["Ga", 0.6667, 0.8333, 0.2264], ["Ga", 0.5, 0.0, 0.2264], ["Ga", 0.6667, 0.3333, 0.2264], ["Ga", 0.8333, 0.6667, 0.2264], ["Ga", 0.8333, 0.1667, 0.2264], ["N", 0.1667, 0.6667, 0.2404], ["N", 0.3333, 1.0, 0.2404], ["N", 0.1667, 0.1667, 0.2404], ["N", 0.3333, 0.5, 0.2404], ["N", 0.5, 0.8333, 0.2404], ["N", 0.5, 0.3333, 0.2404], ["N", 0.6667, 0.6667, 0.2404], ["N", 0.8333, 1.0, 0.2404], ["N", 0.6667, 0.1667, 0.2404], ["N", 0.8333, 0.5, 0.2404], ["N", 0.0, 0.8333, 0.2404], ["N", 1.0, 0.3333, 0.2404], ["H", 0.3333, 1.0, 0.2626], ["H", 0.1667, 0.1667, 0.2626], ["H", 0.3333, 0.5, 0.2626], ["H", 0.5, 0.8333, 0.2626], ["H", 0.6667, 0.6667, 0.2626], ["H", 0.6667, 0.1667, 0.2626], ["H", 0.8333, 0.5, 0.2626], ["H", 0.0, 0.8333, 0.2626], ["H", 1.0, 0.3333, 0.2626], ["O", 0.6313, 0.6549, 0.8081], ["Ga", 0.1683, 0.5704, 0.6691], ["Ga", 0.1387, 0.1277, 0.7265], ["O", 0.3353, 0.6912, 0.6491], ["Ga", 0.2828, 0.3923, 0.6799], ["Ga", 0.5036, 0.1858, 0.939], ["O", 0.8436, 0.443, 0.6964], ["O", 0.1746, 0.9445, 0.8303], ["O", 0.2761, 0.2731, 0.8613], ["Ga", 0.9379, 0.8912, 0.8822], ["Ti", 0.9219, 0.8036, 0.7395], ["O", 0.0829, 0.4427, 0.7395], ["O", 0.7414, 0.1077, 0.8675], ["O", 0.8472, 0.9456, 0.6911], ["O", 0.3418, 0.6203, 0.8078], ["O", 0.9613, 0.6754, 0.8152], ["O", 0.2797, 0.1628, 0.7515], ["O", 0.3703, 0.1606, 0.6561], ["O", 0.3696, 0.7249, 0.9581], ["Ga", 0.0082, 0.5703, 0.8402], ["Ga", 0.8538, 0.9792, 0.9437], ["O", 0.4641, 0.9974, 0.853], ["Ga", 0.6567, 0.7244, 0.8809], ["Ga", 0.323, 0.9783, 0.6683], ["O", 0.5079, 0.0394, 0.962], ["O", 0.6432, 0.7948, 0.6498], ["O", 0.8194, 0.1668, 0.6518], ["O", 0.9934, 0.9112, 0.7828], ["Ti", 0.389, 0.7717, 0.7825], ["O", 0.4958, 0.5627, 0.8608], ["Ti", 0.3168, 0.2786, 0.7803], ["O", 0.0548, 0.3074, 0.8438], ["O", 0.3796, 0.2109, 0.8122], ["O", 0.8226, 0.93, 0.906], ["Ga", 0.6695, 0.5348, 0.7902], ["O", 0.1219, 0.1741, 0.8028], ["Ga", 0.9303, 0.2711, 0.7418], ["O", 0.1807, 0.3492, 0.9598], ["O", 0.6807, 0.8636, 0.962], ["O", 0.8096, 0.7373, 0.8644], ["Ga", 0.1889, 0.118, 0.8351], ["O", 0.3283, 0.9435, 0.7087], ["O", 0.2809, 0.7035, 0.7469], ["Ti", 0.6692, 0.9988, 0.8315], ["Ga", 0.0134, 0.3234, 0.943], ["O", 0.5681, 0.3248, 0.8602], ["O", 0.0346, 0.0568, 0.8617], ["Ga", 0.1217, 0.2096, 0.8861], ["O", 0.3517, 0.0292, 0.918], ["O", 0.8156, 0.006, 0.8137], ["O", 0.8713, 0.6997, 0.7055], ["O", 0.7923, 0.3286, 0.7531], ["O", 0.3547, 0.4108, 0.7209], ["O", 0.1814, 0.1685, 0.9197], ["O", 0.7805, 0.6459, 0.9614], ["Ti", 0.265, 0.5237, 0.7387], ["Ga", 0.5104, 0.9987, 0.721], ["O", 0.9832, 0.4557, 0.9579], ["Ga", 0.7145, 0.3742, 0.8864], ["O", 0.665, 0.1634, 0.8139], ["O", 0.9982, 0.1388, 0.7464], ["O", 0.1945, 0.8607, 0.9593], ["O", 0.4596, 0.3609, 0.9144], ["Ga", 0.2853, 0.8659, 0.8426], ["Ga", 0.9113, 0.2718, 0.8694], ["O", 0.8271, 0.6715, 0.6523], ["O", 0.2732, 0.5445, 0.6972], ["O", 0.4812, 0.9746, 0.6514], ["Ga", 0.323, 0.3224, 0.9435], ["Ti", 0.0865, 0.8198, 0.7965], ["O", 0.7915, 0.8768, 0.7527], ["O", 0.5559, 0.8777, 0.7019], ["O", 0.4482, 0.4363, 0.6559], ["Ga", 0.5058, 0.8255, 0.6648], ["O", 0.0015, 0.0676, 0.6448], ["Ga", 0.524, 0.3287, 0.6717], ["O", 0.0189, 0.2877, 0.9023], ["Ga", 0.5633, 0.0346, 0.8884], ["Ga", 0.7538, 0.4448, 0.7301], ["O", 0.008, 0.9789, 0.9603], ["Ga", 0.7605, 0.7609, 0.6786], ["Ti", 0.9449, 0.1144, 0.6763], ["O", 0.1612, 0.8608, 0.6505], ["O", 0.5431, 0.8563, 0.807], ["Ti", 0.5091, 0.6787, 0.8281], ["O", 0.4751, 0.6463, 0.7523], ["O", 0.0025, 0.5281, 0.6495], ["O", 0.7368, 0.5204, 0.9066], ["O", 0.4985, 0.4195, 0.7699], ["O", 0.4738, 0.4866, 0.9621], ["O", 0.6077, 0.166, 0.7015], ["O", 0.1727, 0.6932, 0.8567], ["Ga", 0.4527, 0.3891, 0.875], ["O", 0.9195, 0.2288, 0.7843], ["O", 0.6238, 0.6783, 0.7078], ["Ti", 0.5324, 0.5201, 0.7326], ["O", 0.5831, 0.6565, 0.9173], ["O", 0.5851, 0.4039, 0.7092], ["O", 0.6318, 0.2058, 0.9075], ["O", 0.2367, 0.3983, 0.776], ["O", 0.2748, 0.8305, 0.7988], ["O", 0.1393, 0.2123, 0.6924], ["Ti", 0.1701, 0.996, 0.9334], ["Ga", 0.5309, 0.7654, 0.9369], ["O", 0.0626, 0.9409, 0.721], ["O", 0.49, 0.8801, 0.9129], ["Ti", 0.7645, 0.2601, 0.6805], ["O", 0.669, 0.3269, 0.6515], ["O", 0.6014, 0.8294, 0.8567], ["O", 0.0589, 0.7538, 0.7553], ["O", 0.7516, 0.5855, 0.7533], ["O", 0.1624, 0.3939, 0.6508], ["O", 0.8781, 0.42, 0.8653], ["O", 0.8787, 0.2171, 0.7036], ["O", 0.6325, 0.3515, 0.9584], ["Ti", 0.0869, 0.3439, 0.8051], ["Ga", 0.809, 0.3248, 0.7938], ["O", 0.0706, 0.888, 0.9055], ["Ga", 0.1854, 0.7754, 0.7265], ["Ga", 0.6145, 0.8172, 0.7352], ["Ga", 0.5515, 0.239, 0.8248], ["O", 0.1111, 0.6723, 0.694], ["O", 0.6997, 0.4038, 0.8066], ["Ti", 0.6449, 0.5254, 0.9384], ["Ti", 0.9187, 0.0269, 0.7803], ["Ga", 0.939, 0.6226, 0.6765], ["O", 0.9939, 0.4536, 0.8084], ["Ga", 0.3632, 0.8876, 0.9417], ["O", 0.5403, 0.9298, 0.7549], ["O", 0.876, 0.151, 0.9585], ["O", 0.3367, 0.1747, 0.9617]]}, "structure_after_r2scan": {"lattice_angstrom": [[9.567, 5.524, 0.0], [-9.567, 5.524, 0.0], [0.0, 0.0, 45.88]], "sites_fractional": [["Ga", 0.9963, 0.4987, 0.6099], ["Ga", 0.1625, 0.8325, 0.6115], ["Ga", 0.0002, 0.0015, 0.6091], ["Ga", 0.1619, 0.3351, 0.6127], ["Ga", 0.3304, 0.6662, 0.6093], ["Ga", 0.3341, 0.1634, 0.614], ["Ga", 0.4896, 0.4911, 0.6144], ["Ga", 0.6655, 0.8262, 0.61], ["Ga", 0.497, 0.9967, 0.6109], ["Ga", 0.6665, 0.3307, 0.6112], ["Ga", 0.8294, 0.6644, 0.6116], ["Ga", 0.8298, 0.1618, 0.6112], ["N", 0.1637, 0.6665, 0.5967], ["N", 0.3319, 0.9997, 0.5976], ["N", 0.173, 0.1721, 0.5985], ["N", 0.332, 0.4988, 0.5979], ["N", 0.5004, 0.8321, 0.597], ["N", 0.498, 0.3307, 0.5991], ["N", 0.6588, 0.6555, 0.5981], ["N", 0.8282, 0.9958, 0.5965], ["N", 0.6637, 0.1633, 0.5976], ["N", 0.8298, 0.4986, 0.5973], ["N", 0.9953, 0.8314, 0.5972], ["N", 0.9951, 0.33, 0.5973], ["Ga", 0.1663, 0.6671, 0.5546], ["Ga", 0.3332, 0.0006, 0.5552], ["Ga", 0.1691, 0.1686, 0.5555], ["Ga", 0.3338, 0.4995, 0.5553], ["Ga", 0.5004, 0.8337, 0.5546], ["Ga", 0.4993, 0.3331, 0.5558], ["Ga", 0.6652, 0.6642, 0.5553], ["Ga", 0.8323, 0.9997, 0.5545], ["Ga", 0.6664, 0.1662, 0.555], ["Ga", 0.8328, 0.5, 0.5548], ["Ga", 0.9994, 0.8328, 0.5548], ["Ga", 0.9997, 0.3328, 0.555], ["N", 0.0, 0.5, 0.541], ["N", 0.1667, 0.8333, 0.541], ["N", 0.0, 0.0, 0.541], ["N", 0.1667, 0.3333, 0.541], ["N", 0.3333, 0.6667, 0.541], ["N", 0.3333, 0.1667, 0.541], ["N", 0.5, 0.5, 0.541], ["N", 0.6667, 0.8333, 0.541], ["N", 0.5, 0.0, 0.541], ["N", 0.6667, 0.3333, 0.541], ["N", 0.8333, 0.6667, 0.541], ["N", 0.8333, 0.1667, 0.541], ["Ga", 0.0, 0.5, 0.4983], ["Ga", 0.1667, 0.8333, 0.4983], ["Ga", 0.0, 0.0, 0.4983], ["Ga", 0.1667, 0.3333, 0.4983], ["Ga", 0.3333, 0.6667, 0.4983], ["Ga", 0.3333, 0.1667, 0.4983], ["Ga", 0.5, 0.5, 0.4983], ["Ga", 0.6667, 0.8333, 0.4983], ["Ga", 0.5, 0.0, 0.4983], ["Ga", 0.6667, 0.3333, 0.4983], ["Ga", 0.8333, 0.6667, 0.4983], ["Ga", 0.8333, 0.1667, 0.4983], ["N", 0.1667, 0.6667, 0.4844], ["N", 0.3333, 1.0, 0.4844], ["N", 0.1667, 0.1667, 0.4844], ["N", 0.3333, 0.5, 0.4844], ["N", 0.5, 0.8333, 0.4844], ["N", 0.5, 0.3333, 0.4844], ["N", 0.6667, 0.6667, 0.4844], ["N", 0.8333, 1.0, 0.4844], ["N", 0.6667, 0.1667, 0.4844], ["N", 0.8333, 0.5, 0.4844], ["N", 0.0, 0.8333, 0.4844], ["N", 1.0, 0.3333, 0.4844], ["Ga", 0.1667, 0.6667, 0.4417], ["Ga", 0.3333, 1.0, 0.4417], ["Ga", 0.1667, 0.1667, 0.4417], ["Ga", 0.3333, 0.5, 0.4417], ["Ga", 0.5, 0.8333, 0.4417], ["Ga", 0.5, 0.3333, 0.4417], ["Ga", 0.6667, 0.6667, 0.4417], ["Ga", 0.8333, 1.0, 0.4417], ["Ga", 0.6667, 0.1667, 0.4417], ["Ga", 0.8333, 0.5, 0.4417], ["Ga", 0.0, 0.8333, 0.4417], ["Ga", 1.0, 0.3333, 0.4417], ["N", 0.0, 0.5, 0.4278], ["N", 0.1667, 0.8333, 0.4278], ["N", 0.0, 0.0, 0.4278], ["N", 0.1667, 0.3333, 0.4278], ["N", 0.3333, 0.6667, 0.4278], ["N", 0.3333, 0.1667, 0.4278], ["N", 0.5, 0.5, 0.4278], ["N", 0.6667, 0.8333, 0.4278], ["N", 0.5, 0.0, 0.4278], ["N", 0.6667, 0.3333, 0.4278], ["N", 0.8333, 0.6667, 0.4278], ["N", 0.8333, 0.1667, 0.4278], ["Ga", 0.0, 0.5, 0.3851], ["Ga", 0.1667, 0.8333, 0.3851], ["Ga", 0.0, 0.0, 0.3851], ["Ga", 0.1667, 0.3333, 0.3851], ["Ga", 0.3333, 0.6667, 0.3851], ["Ga", 0.3333, 0.1667, 0.3851], ["Ga", 0.5, 0.5, 0.3851], ["Ga", 0.6667, 0.8333, 0.3851], ["Ga", 0.5, 0.0, 0.3851], ["Ga", 0.6667, 0.3333, 0.3851], ["Ga", 0.8333, 0.6667, 0.3851], ["Ga", 0.8333, 0.1667, 0.3851], ["N", 0.1667, 0.6667, 0.3712], ["N", 0.3333, 1.0, 0.3712], ["N", 0.1667, 0.1667, 0.3712], ["N", 0.3333, 0.5, 0.3712], ["N", 0.5, 0.8333, 0.3712], ["N", 0.5, 0.3333, 0.3712], ["N", 0.6667, 0.6667, 0.3712], ["N", 0.8333, 1.0, 0.3712], ["N", 0.6667, 0.1667, 0.3712], ["N", 0.8333, 0.5, 0.3712], ["N", 0.0, 0.8333, 0.3712], ["N", 1.0, 0.3333, 0.3712], ["H", 0.3333, 1.0, 0.3489], ["H", 0.1667, 0.1667, 0.3489], ["H", 0.3333, 0.5, 0.3489], ["H", 0.5, 0.8333, 0.3489], ["H", 0.6667, 0.6667, 0.3489], ["H", 0.6667, 0.1667, 0.3489], ["H", 0.8333, 0.5, 0.3489], ["H", 0.0, 0.8333, 0.3489], ["H", 1.0, 0.3333, 0.3489], ["Ga", 0.9999, 0.4963, 0.9968], ["Ga", 0.1694, 0.8348, 0.9997], ["Ga", 0.0061, 0.9999, 0.0008], ["Ga", 0.1706, 0.3379, 0.0008], ["Ga", 0.3382, 0.6738, 0.9984], ["Ga", 0.3375, 0.1686, 0.0022], ["Ga", 0.499, 0.5006, 0.0016], ["Ga", 0.6688, 0.8363, 0.0021], ["Ga", 0.5057, 0.0083, 0.0016], ["Ga", 0.6681, 0.3396, 0.9981], ["Ga", 0.831, 0.6671, 0.9996], ["Ga", 0.8394, 0.1661, 0.9992], ["N", 0.1672, 0.6657, 0.012], ["N", 0.3348, 0.001, 0.0151], ["N", 0.1697, 0.1697, 0.0142], ["N", 0.3343, 0.5067, 0.0141], ["N", 0.5027, 0.8389, 0.0144], ["N", 0.5029, 0.3356, 0.0152], ["N", 0.6655, 0.6683, 0.0149], ["N", 0.8388, 0.0011, 0.0144], ["N", 0.6761, 0.1752, 0.0129], ["N", 0.8365, 0.5019, 0.0126], ["N", 0.0012, 0.8307, 0.0138], ["N", 0.0023, 0.3331, 0.0138], ["Ga", 0.1664, 0.6659, 0.0554], ["Ga", 0.3331, 0.9997, 0.057], ["Ga", 0.1669, 0.1673, 0.0567], ["Ga", 0.3334, 0.5014, 0.0565], ["Ga", 0.4997, 0.8336, 0.0567], ["Ga", 0.501, 0.3337, 0.057], ["Ga", 0.6667, 0.6668, 0.0569], ["Ga", 0.8343, 0.0007, 0.0567], ["Ga", 0.6687, 0.1688, 0.0559], ["Ga", 0.834, 0.4999, 0.0555], ["Ga", 0.0, 0.8324, 0.0563], ["Ga", 0.0001, 0.3336, 0.0561], ["N", 0.0, 0.5, 0.0706], ["N", 0.1667, 0.8333, 0.0706], ["N", 0.0, 0.0, 0.0706], ["N", 0.1667, 0.3333, 0.0706], ["N", 0.3333, 0.6667, 0.0706], ["N", 0.3333, 0.1667, 0.0706], ["N", 0.5, 0.5, 0.0706], ["N", 0.6667, 0.8333, 0.0706], ["N", 0.5, 0.0, 0.0706], ["N", 0.6667, 0.3333, 0.0706], ["N", 0.8333, 0.6667, 0.0706], ["N", 0.8333, 0.1667, 0.0706], ["Ga", 0.0, 0.5, 0.1132], ["Ga", 0.1667, 0.8333, 0.1132], ["Ga", 0.0, 0.0, 0.1132], ["Ga", 0.1667, 0.3333, 0.1132], ["Ga", 0.3333, 0.6667, 0.1132], ["Ga", 0.3333, 0.1667, 0.1132], ["Ga", 0.5, 0.5, 0.1132], ["Ga", 0.6667, 0.8333, 0.1132], ["Ga", 0.5, 0.0, 0.1132], ["Ga", 0.6667, 0.3333, 0.1132], ["Ga", 0.8333, 0.6667, 0.1132], ["Ga", 0.8333, 0.1667, 0.1132], ["N", 0.1667, 0.6667, 0.1272], ["N", 0.3333, 1.0, 0.1272], ["N", 0.1667, 0.1667, 0.1272], ["N", 0.3333, 0.5, 0.1272], ["N", 0.5, 0.8333, 0.1272], ["N", 0.5, 0.3333, 0.1272], ["N", 0.6667, 0.6667, 0.1272], ["N", 0.8333, 1.0, 0.1272], ["N", 0.6667, 0.1667, 0.1272], ["N", 0.8333, 0.5, 0.1272], ["N", 0.0, 0.8333, 0.1272], ["N", 1.0, 0.3333, 0.1272], ["Ga", 0.1667, 0.6667, 0.1698], ["Ga", 0.3333, 1.0, 0.1698], ["Ga", 0.1667, 0.1667, 0.1698], ["Ga", 0.3333, 0.5, 0.1698], ["Ga", 0.5, 0.8333, 0.1698], ["Ga", 0.5, 0.3333, 0.1698], ["Ga", 0.6667, 0.6667, 0.1698], ["Ga", 0.8333, 1.0, 0.1698], ["Ga", 0.6667, 0.1667, 0.1698], ["Ga", 0.8333, 0.5, 0.1698], ["Ga", 0.0, 0.8333, 0.1698], ["Ga", 1.0, 0.3333, 0.1698], ["N", 0.0, 0.5, 0.1838], ["N", 0.1667, 0.8333, 0.1838], ["N", 0.0, 0.0, 0.1838], ["N", 0.1667, 0.3333, 0.1838], ["N", 0.3333, 0.6667, 0.1838], ["N", 0.3333, 0.1667, 0.1838], ["N", 0.5, 0.5, 0.1838], ["N", 0.6667, 0.8333, 0.1838], ["N", 0.5, 0.0, 0.1838], ["N", 0.6667, 0.3333, 0.1838], ["N", 0.8333, 0.6667, 0.1838], ["N", 0.8333, 0.1667, 0.1838], ["Ga", 0.0, 0.5, 0.2264], ["Ga", 0.1667, 0.8333, 0.2264], ["Ga", 0.0, 0.0, 0.2264], ["Ga", 0.1667, 0.3333, 0.2264], ["Ga", 0.3333, 0.6667, 0.2264], ["Ga", 0.3333, 0.1667, 0.2264], ["Ga", 0.5, 0.5, 0.2264], ["Ga", 0.6667, 0.8333, 0.2264], ["Ga", 0.5, 0.0, 0.2264], ["Ga", 0.6667, 0.3333, 0.2264], ["Ga", 0.8333, 0.6667, 0.2264], ["Ga", 0.8333, 0.1667, 0.2264], ["N", 0.1667, 0.6667, 0.2404], ["N", 0.3333, 1.0, 0.2404], ["N", 0.1667, 0.1667, 0.2404], ["N", 0.3333, 0.5, 0.2404], ["N", 0.5, 0.8333, 0.2404], ["N", 0.5, 0.3333, 0.2404], ["N", 0.6667, 0.6667, 0.2404], ["N", 0.8333, 1.0, 0.2404], ["N", 0.6667, 0.1667, 0.2404], ["N", 0.8333, 0.5, 0.2404], ["N", 0.0, 0.8333, 0.2404], ["N", 1.0, 0.3333, 0.2404], ["H", 0.3333, 1.0, 0.2626], ["H", 0.1667, 0.1667, 0.2626], ["H", 0.3333, 0.5, 0.2626], ["H", 0.5, 0.8333, 0.2626], ["H", 0.6667, 0.6667, 0.2626], ["H", 0.6667, 0.1667, 0.2626], ["H", 0.8333, 0.5, 0.2626], ["H", 0.0, 0.8333, 0.2626], ["H", 1.0, 0.3333, 0.2626], ["O", 0.6346, 0.6525, 0.807], ["Ga", 0.1623, 0.5609, 0.6694], ["Ga", 0.1345, 0.118, 0.7267], ["O", 0.3308, 0.6806, 0.6496], ["Ga", 0.2769, 0.3828, 0.6805], ["Ga", 0.5028, 0.1817, 0.9396], ["O", 0.8373, 0.4361, 0.6969], ["O", 0.1656, 0.9319, 0.8304], ["O", 0.2714, 0.2674, 0.8609], ["Ga", 0.9354, 0.8858, 0.8834], ["Ti", 0.9178, 0.795, 0.7397], ["O", 0.0766, 0.4356, 0.7424], ["O", 0.7346, 0.0995, 0.8679], ["O", 0.8368, 0.9388, 0.692], ["O", 0.344, 0.6181, 0.8071], ["O", 0.9524, 0.6614, 0.8141], ["O", 0.2741, 0.1531, 0.752], ["O", 0.3682, 0.1534, 0.6561], ["O", 0.3718, 0.7235, 0.9583], ["Ga", 0.9997, 0.5582, 0.8396], ["Ga", 0.8552, 0.981, 0.944], ["O", 0.4553, 0.9898, 0.8533], ["Ga", 0.6532, 0.7113, 0.8804], ["Ga", 0.3193, 0.9711, 0.6686], ["O", 0.5067, 0.0356, 0.9621], ["O", 0.6401, 0.7887, 0.6499], ["O", 0.8194, 0.1612, 0.6517], ["O", 0.9897, 0.9007, 0.7822], ["Ti", 0.3881, 0.7683, 0.7827], ["O", 0.4959, 0.5543, 0.8596], ["Ti", 0.3118, 0.2694, 0.7809], ["O", 0.0457, 0.2942, 0.8442], ["O", 0.371, 0.1982, 0.8126], ["O", 0.826, 0.9327, 0.9065], ["Ga", 0.6673, 0.5257, 0.7903], ["O", 0.1126, 0.1603, 0.803], ["Ga", 0.926, 0.2612, 0.742], ["O", 0.1805, 0.3468, 0.9597], ["O", 0.6817, 0.8625, 0.9619], ["O", 0.8106, 0.7334, 0.8646], ["Ga", 0.1827, 0.1073, 0.8354], ["O", 0.3256, 0.9365, 0.7089], ["O", 0.2788, 0.6963, 0.747], ["Ti", 0.6688, 0.9894, 0.8322], ["Ga", 0.014, 0.3233, 0.943], ["O", 0.5628, 0.3151, 0.8601], ["O", 0.0328, 0.0492, 0.8624], ["Ga", 0.1182, 0.2044, 0.886], ["O", 0.351, 0.0262, 0.9182], ["O", 0.8145, 0.9945, 0.8144], ["O", 0.8672, 0.6951, 0.7051], ["O", 0.7831, 0.3122, 0.7531], ["O", 0.3469, 0.4005, 0.722], ["O", 0.1814, 0.1654, 0.9194], ["O", 0.7801, 0.6433, 0.9613], ["Ti", 0.258, 0.5141, 0.7397], ["Ga", 0.5078, 0.9901, 0.721], ["O", 0.9882, 0.4584, 0.9579], ["Ga", 0.7097, 0.3696, 0.8864], ["O", 0.6577, 0.1503, 0.8143], ["O", 0.9938, 0.1292, 0.7464], ["O", 0.1953, 0.8602, 0.9597], ["O", 0.458, 0.3587, 0.9141], ["Ga", 0.2782, 0.8558, 0.8426], ["Ga", 0.9046, 0.2634, 0.8701], ["O", 0.8226, 0.6641, 0.6521], ["O", 0.2596, 0.5292, 0.6982], ["O", 0.4765, 0.966, 0.6514], ["Ga", 0.322, 0.3197, 0.9431], ["Ti", 0.0805, 0.8088, 0.7964], ["O", 0.7869, 0.8652, 0.7528], ["O", 0.5438, 0.863, 0.7021], ["O", 0.4432, 0.4289, 0.6561], ["Ga", 0.5012, 0.8169, 0.6647], ["O", 0.996, 0.049, 0.6461], ["Ga", 0.5204, 0.3224, 0.6718], ["O", 0.0159, 0.2834, 0.9026], ["Ga", 0.5558, 0.0309, 0.8886], ["Ga", 0.7428, 0.4275, 0.7305], ["O", 0.0096, 0.98, 0.9605], ["Ga", 0.7572, 0.7536, 0.6791], ["Ti", 0.9409, 0.105, 0.6764], ["O", 0.1589, 0.8529, 0.6506], ["O", 0.5424, 0.8523, 0.8071], ["Ti", 0.5107, 0.6738, 0.8272], ["O", 0.4718, 0.6366, 0.7522], ["O", 0.9962, 0.5182, 0.6498], ["O", 0.7331, 0.5175, 0.906], ["O", 0.4929, 0.4117, 0.7707], ["O", 0.4736, 0.4832, 0.962], ["O", 0.6102, 0.1568, 0.7017], ["O", 0.1663, 0.6803, 0.8553], ["Ga", 0.4478, 0.3801, 0.8746], ["O", 0.9098, 0.2127, 0.7843], ["O", 0.6169, 0.6667, 0.7075], ["Ti", 0.5261, 0.5104, 0.7333], ["O", 0.582, 0.6535, 0.917], ["O", 0.5748, 0.3892, 0.7098], ["O", 0.6292, 0.2024, 0.9077], ["O", 0.2308, 0.3873, 0.7776], ["O", 0.2712, 0.8238, 0.7987], ["O", 0.1355, 0.2015, 0.6925], ["Ti", 0.1689, 0.9934, 0.9338], ["Ga", 0.5329, 0.7651, 0.9365], ["O", 0.0592, 0.9319, 0.7211], ["O", 0.4876, 0.8761, 0.9127], ["Ti", 0.7648, 0.2547, 0.6804], ["O", 0.6656, 0.3209, 0.6517], ["O", 0.6011, 0.8209, 0.8565], ["O", 0.0548, 0.7437, 0.7552], ["O", 0.7454, 0.5725, 0.7528], ["O", 0.1577, 0.3843, 0.6511], ["O", 0.8725, 0.412, 0.8655], ["O", 0.8839, 0.2175, 0.7031], ["O", 0.6321, 0.349, 0.9584], ["Ti", 0.0757, 0.3271, 0.8054], ["Ga", 0.7986, 0.3093, 0.7939], ["O", 0.069, 0.8818, 0.9062], ["Ga", 0.1821, 0.7672, 0.7266], ["Ga", 0.6111, 0.8067, 0.7347], ["Ga", 0.5434, 0.2248, 0.8251], ["O", 0.1067, 0.6644, 0.6942], ["O", 0.6895, 0.3889, 0.8061], ["Ti", 0.6437, 0.5219, 0.9385], ["Ti", 0.9145, 0.0169, 0.7807], ["Ga", 0.9338, 0.6152, 0.677], ["O", 0.9821, 0.4365, 0.8086], ["Ga", 0.3615, 0.8833, 0.9418], ["O", 0.5403, 0.9225, 0.7548], ["O", 0.8767, 0.152, 0.9589], ["O", 0.3371, 0.1735, 0.9617]]}, "definitions": "The barrier for holes is the channel's valence edge less the insulator's, and that for electrons is the insulator's conduction edge less the channel's. By our own rule, the glass's valence edge passes over one filled level for every 20 anions, which in oxides usually puts it 0.2 to 0.7 eV under the highest, and with nitrogen can put it further. Its conduction edge passes over up to as many empty levels that are spread over fewer than ten atoms.", "run_times": ["r²SCAN and HSE06 on the channel's crystal (4 atoms): 11 s on 16 vCPUs (Intel Xeon).", "melt, quench and vibrations of the glass with PET-MAD, 6 runs (114 atoms): 1,312 to 3,942 s each on 4 vCPUs (AMD EPYC, Intel Xeon).", "r²SCAN relaxation of the glass in the DFT code, 6 runs (114 atoms): 257 to 960 s each on 16 vCPUs (AMD EPYC, Intel Xeon).", "levels of the glass in the DFT code, once with HSE06 and twice with dielectric-dependent PBE0, 6 runs (114 atoms): 387 to 901 s each on 16 vCPUs (AMD EPYC, Intel Xeon).", "melt and quench of the insulator on the channel with PET-MAD, 10 runs (299 atoms): 1,217 to 10,978 s each on 16 vCPUs (AMD EPYC).", "r²SCAN relaxation of the stack in the DFT code, 10 runs (389 atoms): 311 to 1,018 s each on 16 vCPUs (AMD EPYC, Intel Xeon)."]}